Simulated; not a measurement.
{"formula": "Mg2AuZn", "space_group": "Fm-3m", "property": "Mössbauer parameters", "of": {"nucleus": "197Au"}, "method": {"name": "r²SCAN", "program": "dft", "known_error": "In our tests on ten salts, and no alloy, its splittings missed the measured ones by 0.4 mm/s on average, and by as much where they were small."}, "notes": ["The parameters are for atoms at rest. They are calculated with harder PAW data than usual. Velocities are for the γ ray of 77.3 keV.", "The line was fitted to shifts from −1.47 to +2.45 mm/s, so one outside that range may be further off.", "The values leave out spin–orbit coupling."], "caution": "The crystal's structure or ground state is in some doubt; see the notes after the results.", "structure": {"cell": {"a": 6.515}, "sites": [["Mg", "8c", 0.25, 0.25, 0.25], ["Au", "4a", 0, 0, 0], ["Zn", "4b", 0.5, 0.5, 0.5]], "relaxed_in": "r²SCAN", "starting_structure": "a calculated one from the Alexandria database"}, "values": {"sites": {"Au": {"isomer_shift_mm_per_s": null, "quadrupole_splitting_mm_per_s": 0}}}, "ground_state": {"method": "r²SCAN", "program": "dft", "energy_above_hull_meV_per_atom": 46, "magnetic_order": "none"}, "notes_on_the_results": {"notes": ["At Au the isomer shift comes out as +4.76 mm/s.", "By Löwdin's projections, Au's d orbitals hold 9.82 electrons. These counts move charge from anions to cations, so they compare only between sites with like neighbours, and to about 0.03 electron.", "The isomer shift is against a source in Pt, from the density at the nucleus by a straight line that is fitted to the measured shifts of 12 sites. It misses those by nearly a fifth of their range, so the shift isn't given as a value.", "The remaining notes are on the crystal's structure and ground state.", "Another structure of this formula, one built by analogy with a form of Mg₂CuZn, in space group Cmcm, lies 41 meV per atom below the crystal."]}, "run_times": {"this_property": ["r²SCAN single point with electric field gradients, 2 runs (4 atoms, 800 eV cutoff): 24 s (18×18×18 k-mesh) and 51 s (24×24×24 k-mesh) on 4 vCPUs (Intel Xeon).", "r²SCAN single point (4 atoms, 15×15×15 k-mesh): 8 s on 4 vCPUs (Intel Xeon).", "Together these used 5.5 vCPU-minutes."]}}